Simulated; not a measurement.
{"fragment": "SiH3N(CH3)2", "formula": "SiC2H9N", "covered_by": "W*, 23 in the cell, or 18.5 a nm²", "face": "tetragonal WSi₂(112)", "about": "Part of a network of reactions for the thermal atomic layer deposition of WSi2 on itself. The slab was cut from the crystal at rev-vdW-DF2's lattice (a = 3.226, c = 7.858 Å), and is 8.4 Å thick, with its lowest 57% of atoms held and Si outermost. In rev-vdW-DF2 it had the lowest surface energy of 19 endings of 9 low-index faces that aren't polar, each in its smallest cell, at chemical potentials midway between those of the film's equilibria with its two neighbouring solids. In rev-vdW-DF2's tests of this slab with Cl, CO and an adatom, a finer k-mesh than the energies' moved an energy of adsorption by up to 0.005 eV (0.3%), a wider cell (where the site was the same) by 0.04 eV (2.4%), and more held layers by 0.09 eV (5.5%), where the percentages are of those energies' mean size. Its outer atoms shift off their symmetric places, in patterns that lie within 0.02 eV a cell of one another. The film is taken to be this form of the crystal, though it may grow in another, or be amorphous.", "method": "Plane-wave PAW DFT in our DFT code. rev-vdW-DF2 made the structures and vibrations, from starts that learned potentials proposed, and r²SCAN+rVV10, optB88-vdW and RPBE are single points on those structures. optB88-vdW is close kin to rev-vdW-DF2, so their agreement shows little. RPBE has no dispersion, so it binds large fragments too weakly, to the slab and to each other. A star marks what is adsorbed. Energies are electronic, with no zero-point energy unless they say so. PET-MAD ran with D3 dispersion. The slab is W24Si60, with its lowest 48 atoms held, in a cell of 1.24 nm² by 27.5 Å, with a dipole correction. Its k-mesh is 2×2 shifted for structures and 3×3 for energies, which are extrapolated from a Gaussian smearing of 0.2 eV. Each energy had a search for lower electronic states. rev-vdW-DF2's also tested for a magnet, and the other methods have spin only where it found one. In a bond or a structure the slab's atoms are marked (s) and the layer's (l), and z is from the slab's highest atom under the layer alone. Atoms count as bonded within 1.22 times the sum of their covalent radii plus 0.1 Å, and hollows of different stacking aren't told apart. Wavenumbers are with the slab held still, so by the reduced mass the stretch of a bond to one of its atoms is too low, by up to about half where that atom is much the lighter. The layer is held still too, so the stretch of a heavy atom's bond to one of its light atoms can be several times too low. The layer serves as the surface. Its atoms stay near their places in the lowest arrangement found in which all touch the slab, and none of the slab's moves by over about 1.8 Å. Each energy is taken against that layer alone. Whatever the equation names is added to the whole layer. Whether such a layer would form, or last at a process's temperature, isn't tested here.", "the_layer_alone_in_rev-vdW-DF2": {"copies_by_their_bonds": {"W to 1 Si": 8, "W to 5 Si and 2 W": 5, "W to 2 Si": 4, "W to 3 Si and 1 W": 3, "W to 2 Si and 1 W": 2, "W to 5 Si and 1 W": 1}, "contacts_of_bonding_length_between_copies": {"W–W": 73}}, "known_errors": ["Against 9 binding energies of H, O and small molecules on Ru, Rh and Ir, derived from measurements, the mean absolute error was 0.33 eV (29% of the mean size) in rev-vdW-DF2, 0.49 (43%) in r²SCAN+rVV10, 0.33 (29%) in optB88-vdW and 0.29 (25%) in RPBE. In rev-vdW-DF2, all of them were too strong. RPBE's error is mostly that of NH₃ and two alkanes, which it binds too weakly or not at all. In rev-vdW-DF2, 7 differences between them of over 0.2 eV (0.61 on average) were 25% off, and 100% had the right sign. So rev-vdW-DF2 missed our pass mark (0.2 eV and 25%, with differences under 50% off and 85% right in sign). Trends between faces are barely tested. No measured case had a halogen, a precursor or a large ligand, or was on Mo or a compound.", "That check is of clean faces. Among spectators only two values were checked, water's binding among O on Ru and CO's barrier to burning among O on Rh (with 0.44 of a layer, against the measured 0.5), and the mean absolute error was 0.18 eV (20% of the mean size) in rev-vdW-DF2, 0.33 (37%) in r²SCAN+rVV10, 0.18 (21%) in optB88-vdW and 0.27 (30%) in RPBE. These are too few for a pass.", "A lower arrangement may exist. A fragment that is no step's reactant has seldom had such a start.", "Of 161 random states and tops on covered faces, a search twice as long from another seed found one lower by over 0.1 eV for 29 (18%), by 1.12 eV at most, and only a higher one for 25. It found one for 1 of the 2 that had none.", "In 14 random cases with no spin in the narrower cells, VASP's r²SCAN+rVV10 gave the saddles' heights over their two ends within 0.008 eV of this program's on average (1.0% of their mean size), and 0.04 eV at worst."], "search": "The learned potential PET-MAD relaxed 112 starts, and then 64 changes to the lowest. The starts brought the free molecule down onto the layer, and as that could bond its centre to the surface, 48 more were docked. Another learned potential relaxed the lowest again, with more starts. DFT relaxed 4 of the proposed structures.", "reaction": "SiH3N(CH3)2(g) → SiH3N(CH3)2*", "its_energy_eV": {"covered": {"rev-vdW-DF2": -3.92, "r²SCAN+rVV10": -4.46, "optB88-vdW": -3.78, "RPBE": -2.69, "range": "1.77 eV, 48% of their mean size (0.68 eV without RPBE)", "signs": "agree"}, "clean": {"rev-vdW-DF2": -1.31, "r²SCAN+rVV10": -1.43, "optB88-vdW": -1.33, "RPBE": -0.24}}, "rise_from_the_clean_face_eV": {"rev-vdW-DF2": -2.61, "r²SCAN+rVV10": -3.03, "optB88-vdW": -2.45, "RPBE": -2.45, "range": "0.58 eV, 22% of their mean size (0.58 eV without RPBE)", "signs": "agree"}, "in_rev-vdW-DF2": {"bonded": "N to 1 W; Si to 3 W; H to 1 W (×2)", "bonded_on_the_clean_face": "N to 1 Si", "bonds_to_the_slab_Å": {"N5–W(l)": [2.26], "Si10–W(l)": [2.53, 2.59, 2.97], "H12–W(l)": [1.82], "H13–W(l)": [1.82]}, "own_bonds_Å": {"C1–N5": 1.47, "N5–C6": 1.48, "N5–Si10": 1.87, "Si10–H11": 1.5, "Si10–H12": 1.78, "Si10–H13": 1.81}, "bader_charge_e": -0.73, "bader_charges_e": {"C1": 0.24, "N5": -1.35, "C6": 0.27, "Si10": 1.66}, "work_function_eV": {"the_layer_alone": 4.53, "with_it": 4.0}, "wavenumbers_cm-1": "91 108 153 189 209 250 267 291 321 368 437 455 534 556 672 756 849 891 988 1001 1048 1093 1115 1195 1338 1387 1420 1423 1437 1443 1603 1629 2078 2762 2828 2860 2916 2922 3007", "structure_Å": "C1 0.00 0.00 4.80; H2 -0.92 0.41 4.32; H3 0.90 0.61 4.55; H4 -0.14 0.09 5.89; N5 0.22 -1.39 4.37; C6 1.38 -1.94 5.11; H7 2.29 -1.34 4.88; H8 1.21 -1.89 6.20; H9 1.56 -2.98 4.82; Si10 -1.26 -2.53 4.33; H11 -1.57 -2.71 5.79; H12 -2.49 -1.25 4.24; H13 -0.52 -4.18 4.33; W(l) 0.40 -1.45 2.12; W(l) -1.00 -4.42 2.59; W(l) -2.81 -1.71 2.50"}, "notes": ["SiH3N(CH3)2* is bound differently on the clean face (N to 1 Si), so the two faces' values are of unlike states."], "doubts": ["Some of these results are doubtful; see the notes after them."], "notes_on_the_results": {"doubts": ["SiH3N(CH3)2* has a pose 0.11 eV lower in rev-vdW-DF2 that counts as broken, though its Si–H distance is only 1.95 Å, so its energy depends on where a bond is taken to end.", "In rev-vdW-DF2 2 of 4 starts of SiH3N(CH3)2* didn't stay as they were. The lowest of those became SiH2N(CH3)2* + H*, 0.11 eV below the given state, which may be short-lived.", "On PET-MAD 63 of 112 starts of SiH3N(CH3)2* broke up, so it may split as it lands. Its state is only the lowest that stayed whole.", "The layer itself may not last. In rev-vdW-DF2 a structure of it in which a copy rose out of contact with the slab lay 0.14 eV lower, and was set aside."]}, "run_times": ["a search for a fragment's layers with the learned potential PET-MAD (112 atoms): 5,081 s on 16 vCPUs (AMD EPYC).", "anneals by molecular dynamics, and relaxations with a learned potential, and not DFT (107 atoms): 39 s on one shared H100.", "relaxations with a learned potential, and not DFT, 2 runs (107 to 120 atoms): 2 to 25 s each on one shared H100.", "rev-vdW-DF2 relaxation of a slab in our DFT code, 9 runs (107 to 120 atoms): 163 to 505 s each on 16 vCPUs (AMD EPYC, Intel Xeon).", "rev-vdW-DF2 single point on a slab in our DFT code, with a search for lower electronic states, 5 runs (107 to 120 atoms): 27 to 798 s each on 16 vCPUs (AMD EPYC, Intel Xeon).", "a search for a fragment's poses with the learned potential PET-MAD (120 atoms): 2,329 s on 16 vCPUs (Intel Xeon).", "r²SCAN+rVV10 single point on a slab in our DFT code, with a search for lower electronic states, 2 runs (107 to 120 atoms): 396 to 458 s each on 16 vCPUs (Intel Xeon).", "optB88-vdW single point on a slab in our DFT code, with a search for lower electronic states, 2 runs (107 to 120 atoms): 53 to 64 s each on 16 vCPUs (AMD EPYC).", "RPBE single point on a slab in our DFT code, with a search for lower electronic states, 2 runs (107 to 120 atoms): 47 to 84 s each on 16 vCPUs (AMD EPYC, Intel Xeon).", "rev-vdW-DF2 force constants of an adsorbate by finite differences in our DFT code, 3 runs (120 atoms): 791 to 1,380 s each on 16 vCPUs (Intel Xeon)."]}